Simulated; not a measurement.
{"formula": "MnTiO4", "space_group": "I-4m2", "property": "electric field gradients and quadrupole couplings", "method": {"name": "r²SCAN+U (U = 1.7 eV on Mn and 1.4 eV on Ti)", "program": "dft", "known_error": "In our tests on 74 crystals, none a known magnet or with a U, 83 quadrupole couplings lay typically 10% from the measured ones, but small ones can be far off, and in four salts with nearly degenerate d orbitals Fe's Mössbauer splittings were mostly 1.6 to 3 times too large."}, "notes": ["The gradients are for atoms at rest. Vzz is the tensor's principal value of largest size. A coupling is the size of eQVzz/h, for the isotope's tabulated quadrupole moment Q (Stone, IAEA, INDC(NDS)-0833, 2021). A site's number counts its element's sites in the structure's order.", "The gradients are those of the magnetic state, whose order, uneven filling of the orbitals or slight distortion can give a site a gradient or an asymmetry that the structure's symmetry forbids. Where it makes a site's atoms differ, the largest is given. An NQR line leaves out the hyperfine field of that order, which would split it.", "The remaining notes are on the crystal's structure and ground state.", "In our tests on oxides, the gap in r²SCAN with a U missed measured ones by 0.5 eV on average, and was about as often too wide as too narrow.", "r²SCAN+U can choose the wrong magnetic order, or give one to a crystal that really has none."], "structure": {"cell": {"a": 3.741, "c": 9.356}, "sites": [["Mn", "2a", 0, 0, 0], ["Ti", "2c", 0, 0.5, 0.25], ["O", "4e", 0, 0, 0.2013], ["O", "4f", 0, 0.5, 0.038]], "relaxed_in": "r²SCAN+U (U = 1.7 eV on Mn and 1.4 eV on Ti)", "starting_structure": "a calculated one from the Alexandria database"}, "values": {"sites": {"Mn": {"Vzz_1e21_V_per_m2": -1.32, "asymmetry": 0.0, "Vzz_axis": "along c (towards a neighbouring O)", "isotope": "55Mn", "quadrupole_coupling_size_MHz": 10.5, "highest_NQR_line_MHz": 3.16}, "Ti": {"Vzz_1e21_V_per_m2": 0.54, "asymmetry": 0.0, "isotope": "49Ti", "quadrupole_coupling_size_MHz": 3.21, "highest_NQR_line_MHz": 0.688}, "O1": {"Vzz_1e21_V_per_m2": -5.05, "asymmetry": 0.7, "isotope": "17O", "quadrupole_coupling_size_MHz": 3.13, "highest_NQR_line_MHz": 0.87}, "O2": {"Vzz_1e21_V_per_m2": 9.27, "asymmetry": 0.56, "isotope": "17O", "quadrupole_coupling_size_MHz": 5.74, "highest_NQR_line_MHz": 1.63}}}, "ground_state": {"method": "r²SCAN+U", "program": "dft", "energy_above_hull_meV_per_atom": 58, "magnetic_order": "ferromagnetic"}, "notes_on_the_results": {"notes": ["By Löwdin's projections, Mn's d orbitals hold 4.94 electrons, and dxy + dx²−y² − (dxz + dyz)/2 − dz² is +0.02, with z along the axis of Vzz. These counts move charge from anions to cations, so they compare only between sites with like neighbours, and to about 0.03 electron. A positive imbalance makes Vzz more positive, but uneven p orbitals, which aren't counted, often outweigh it.", "The remaining notes are on the crystal's structure and ground state.", "Another structure of this formula, one from Alexandria in space group P2_1/c, lies 39 meV per atom below the crystal."]}, "run_times": {"this_property": ["r²SCAN+U single point with electric field gradients (6 atoms, 576 k-points, spin-polarised): 23 s on 4 vCPUs (AMD EPYC).", "r²SCAN+U single point (6 atoms, 576 k-points, spin-polarised): 25 s on 4 vCPUs (AMD EPYC).", "Together these used 3.2 vCPU-minutes."]}}